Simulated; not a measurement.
{"formula": "RbKCdH4", "space_group": "Cmcm", "property": "refractive index and optical absorption", "method": {"name": "r²SCAN by independent particles, moved to HSE06's gap, without excitons, local fields, phonons or spin–orbit coupling", "program": "dft", "known_error": "In our tests on 54 crystals with direct gaps over 1.2 eV, it missed the refractive index measured below the gap by 3% on average, while Abbe numbers were about a quarter too high, and absorption near the edge was often only half the measured."}, "notes": ["Coordinates of k are in the reciprocal axes of the conventional cell.", "The remaining notes are on the crystal's structure and ground state.", "The gap in r²SCAN is typically 20 to 30% too narrow, by our tests."], "values": {"refractive_index_at_long_wavelengths": 1.69, "electronic_permittivity": 2.86, "refractive_index_at_589_nm": 1.74, "refractive_index_at_589_nm_by_polarisation": {"along a": 1.73, "along b": 1.74, "along c": 1.73}, "birefringence_at_long_wavelengths": 0.014, "birefringence_at_589_nm": 0.015, "abbe_number": 22, "onset_of_direct_absorption_at_1_per_μm_eV": 4.84, "onset_above_band_gap_eV": 0.84, "onset_of_direct_absorption_at_10_per_μm_eV": 5.3, "direct_absorption_at_589_nm_per_μm": 0, "efficiency_of_an_ideal_solar_cell_0.5_μm_thick_by_direct_absorption_percent": 0.0}, "structure": {"cell": {"a": 6.268, "b": 10.743, "c": 8.481}, "sites": [["Rb", "4c", 0, 0.3118, 0.25], ["K", "4a", 0, 0, 0], ["Cd", "4c", 0, 0.6549, 0.25], ["H", "8f", 0, 0.2444, 0.578], ["H", "8g", 0.2379, 0.5545, 0.25]], "relaxed_in": "r²SCAN", "starting_structure": "a calculated one from the Alexandria database"}, "ground_state": {"method": "r²SCAN", "program": "dft", "energy_above_hull_meV_per_atom": 17, "magnetic_order": "none"}, "notes_on_the_results": {"notes": ["Every transition is moved up by 0.58 eV, which makes the least direct gap 4.20 eV, as in HSE06. The band gap in HSE06 is 4.01 eV, and without phonons nothing is absorbed between the two.", "The transition across r²SCAN's least direct gap, at the zone-boundary point k = (0, 1, 0), is forbidden or nearly so: its Kane energy 2|p|²/m is under 0.01 eV. The first transition at that point whose mean Kane energy is 1 eV or more lies 0.64 eV higher.", "Direct absorption that is under 1 per μm, but can still matter in a thick piece, begins at the least direct gap of 4.20 eV.", "Some polarisation reaches 1 per μm at 4.82 eV, and at 5.23 eV all of them do, a spread of 0.41 eV. By axis, it is first reached at 5.23 eV along a, 4.82 eV along b and 4.96 eV along c.", "Up to 11 eV, the mean ε₂, smoothed by 0.1 eV, has a peak of 6.1 at 6.2 eV.", "The onsets share the error of HSE06's gap. In our tests on crystals other than halides to which it gave 4 to 6 eV, HSE06 missed 14 measured band gaps by 0.4 eV on average, nearly always too narrow, and 28 edges of absorption by as much, either way."]}, "run_times": {"this_property": ["HSE06 single point with band energies (14 atoms, 3×3×3 k-mesh, bands at 1 k-point): 8 s on 16 vCPUs (Intel Xeon).", "r²SCAN single point with independent-particle optics (14 atoms, 60 k-points, 30-point k-mesh for the optics, 97 bands, k·p interpolation between the k-points): 63 s on 4 vCPUs (Intel Xeon).", "r²SCAN single point with independent-particle optics (14 atoms, 60 k-points, 1 k-point for the optics, 30 empty bands): 16 s on 4 vCPUs (Intel Xeon).", "Together these used 7.4 vCPU-minutes."]}}